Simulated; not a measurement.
{"formula": "CsHIF7", "space_group": "P-1", "property": "electronic permittivity and Born charges", "method": {"name": "HSE06 perturbation theory, with the ions held, on the structure from r²SCAN", "program": "dft", "known_error": "In our tests of HSE06 on 19 crystals without moments, the electronic permittivity was typically 2% from the measured one, and at worst 35% too low, but no tested crystal was molecular or hydrogen-bonded."}, "notes": ["The indices and the reflectance, at normal incidence, hold well below the gap and above the vibrations, and the polarisability is by Clausius and Mossotti's relation. A single permittivity is a mean over directions, and the single index and the reflectance follow from the mean electronic permittivity. The principal indices are listed lowest first, and the birefringence is their spread.", "Tensors have x along a and y in the plane of a and b, and a Born tensor is that of the atom at its site's listed position, with a row for each direction of the field. An element's sites are numbered in the structure's order.", "The structure's stability wasn't tested in HSE06.", "The values leave out spin–orbit coupling.", "The remaining notes are on the crystal's structure and ground state.", "The gap of a halide in r²SCAN is typically 25 to 35% too narrow, by our tests.", "With spin–orbit coupling a gap in r²SCAN is usually too narrow, so it needn't be nearer the real one than the gap without."], "values": {"electronic_permittivity": 2.17, "refractive_index": 1.47, "principal_refractive_indices": [1.462, 1.466, 1.491], "birefringence": 0.03, "reflectance_below_the_gap": 0.037, "electronic_polarisability_Å3_per_formula_unit": 11.1, "electronic_permittivity_tensor": [[2.16, -0.03, 0], [-0.03, 2.21, -0.02], [0, -0.02, 2.14]], "born_charges_e": [{"site": "Cs", "mean": 1.38, "tensor": [[1.37, -0.01, 0], [0.03, 1.38, 0.03], [-0.03, 0.02, 1.39]]}, {"site": "H", "mean": 0.91, "tensor": [[0.71, -0.61, 0.05], [-0.63, 1.64, -0.26], [0.08, -0.28, 0.38]]}, {"site": "I", "mean": 4.76, "tensor": [[4.79, -0.02, -0.06], [-0.13, 4.8, -0.08], [-0.02, -0.06, 4.67]]}, {"site": "F1", "mean": -1.35, "tensor": [[-1.01, 0.22, -0.54], [0.25, -1.63, -0.02], [-0.59, 0, -1.42]]}, {"site": "F2", "mean": -0.99, "tensor": [[-1.06, 0.67, 0.46], [0.61, -1.06, -0.43], [0.38, -0.37, -0.84]]}, {"site": "F3", "mean": -0.99, "tensor": [[-0.64, -0.41, 0.39], [-0.38, -1.13, 0.64], [0.36, 0.55, -1.19]]}, {"site": "F4", "mean": -0.97, "tensor": [[-0.92, 0.33, -0.04], [0.32, -1.27, 0.11], [-0.06, 0.11, -0.73]]}, {"site": "F5", "mean": -0.96, "tensor": [[-1.59, 0.67, 0.02], [0.72, -0.85, -0.02], [0.09, -0.09, -0.45]]}, {"site": "F6", "mean": -0.84, "tensor": [[-0.74, -0.13, -0.42], [-0.1, -0.49, -0.18], [-0.42, -0.21, -1.29]]}, {"site": "F7", "mean": -0.94, "tensor": [[-0.91, -0.7, 0.13], [-0.7, -1.38, 0.22], [0.2, 0.35, -0.53]]}]}, "structure": {"cell": {"a": 5.324, "b": 8.197, "c": 8.442, "alpha": 108.7, "beta": 106.31, "gamma": 92.14}, "sites": [["Cs", "2i", 0.1556, 0.3307, 0.2264], ["H", "2i", 0.1883, 0.7147, 0.5559], ["I", "2i", 0.3041, 0.1471, 0.7315], ["F", "2i", 0.0583, 0.8469, 0.5317], ["F", "2i", 0.115, 0.3307, 0.8327], ["F", "2i", 0.2264, 0.0367, 0.8886], ["F", "2i", 0.2716, 0.6165, 0.5852], ["F", "2i", 0.41, 0.9895, 0.2913], ["F", "2i", 0.4346, 0.7263, 0.0569], ["F", "2i", 0.4722, 0.3068, 0.6554]], "relaxed_in": "r²SCAN", "starting_structure": "a measured one from the Crystallography Open Database"}, "ground_state": {"method": "r²SCAN", "program": "dft", "energy_above_hull_meV_per_atom": 0, "magnetic_order": "none"}, "run_times": {"this_property": ["HSE06 single point (20 atoms, 12 k-points): 14 s on 16 vCPUs (AMD EPYC).", "HSE06 DFPT permittivity and Born charges with their ground state (20 atoms, 12 k-points, further k-points of its own for the field's response): 86 s on 16 vCPUs (AMD EPYC).", "Together these used 27 vCPU-minutes."]}}